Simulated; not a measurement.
{"material": "amorphous In₁₂Te₇₁S₁₁Se₆", "nominal_atomic_percent": {"In": 12.0, "S": 11.0, "Se": 6.0, "Te": 71.0}, "how_its_cells_were_made": "A learned potential (a NEP) cooled 6 melts of about 100 atoms (starting temperature 1200 K) at 0.7 K/ps, under 0.3 GPa, and another, PET-MAD, annealed them. VASP, in r²SCAN+rVV10 without spin, then relaxed each glass's atoms and volume at 0 K. The melts were cooled under a load, which was chosen to bring six trial glasses near their measured densities. So fast a quench leaves more disorder than a real glass has, and the composition may really crystallise or unmix.", "caution": "Some of these results are doubtful; see the notes after them.", "cell": "Number 3 of 6. One cell's values scatter about the glass's.", "atoms_in_the_cell": {"In": 12, "S": 11, "Se": 6, "Te": 71}, "structure": {"method": "A learned potential's quench, last relaxed in r²SCAN+rVV10 by our DFT code.", "cubic_cell_side_angstrom": 14.987, "positions_angstrom": {"In": [[6.98, 3.73, 9.87], [7.8, 0.11, 9.38], [11.93, 0.93, 10.57], [1.72, 13.83, 14.98], [10.37, 3.95, 11.54], [10.79, 1.96, 14.48], [1.66, 2.01, 13.42], [7.41, 2.23, 13.41], [10.72, 2.45, 7.41], [0.97, 14.32, 11.02], [4.56, 1.47, 11.01], [9.27, 13.54, 12.72]], "S": [[11.79, 3.34, 9.47], [2.14, 1.61, 10.87], [8.41, 3.44, 7.54], [7.06, 13.77, 7.14], [5.76, 1.51, 8.86], [8.57, 2.05, 11.08], [7.35, 13.46, 11.17], [10.2, 0.21, 8.73], [9.35, 3.99, 13.89], [8.88, 0.35, 14.47], [12.31, 2.5, 12.6]], "Se": [[11.76, 13.89, 12.26], [14.91, 14.98, 13.33], [3.67, 0.79, 14.61], [5.44, 3.7, 12.12], [8.73, 5.83, 10.41], [11.55, 0.91, 5.43]], "Te": [[11.26, 5.06, 3.69], [3.58, 9.28, 2.34], [13.73, 6.63, 0.29], [13.5, 7.87, 9.92], [12.24, 11.92, 4.54], [5.76, 4.22, 4.83], [12.7, 11.45, 9.22], [5.71, 12.64, 3.95], [0.86, 5.66, 8.95], [7.86, 6.79, 12.64], [6.22, 11.38, 14.8], [11.18, 13.57, 6.56], [14.06, 14.76, 8.9], [1.7, 3.87, 4.83], [7.25, 8.63, 5.19], [3.63, 12.8, 7.21], [0.36, 8.15, 6.37], [10.74, 7.26, 0.78], [2.63, 0.17, 6.15], [7.83, 7.39, 1.07], [13.32, 3.64, 2.35], [6.75, 9.56, 2.5], [12.46, 4.75, 6.26], [10.23, 11.72, 2.62], [4.2, 7.24, 14.04], [0.35, 9.13, 11.57], [0.75, 1.72, 1.41], [11.6, 8.93, 6.25], [3.0, 3.88, 8.27], [6.47, 11.47, 8.32], [3.1, 7.87, 6.37], [7.41, 9.39, 11.77], [13.92, 9.52, 0.29], [1.18, 4.74, 13.23], [6.24, 13.6, 1.45], [12.52, 6.31, 12.01], [0.28, 6.45, 2.56], [3.62, 6.95, 3.82], [7.96, 5.48, 6.31], [6.17, 3.07, 1.01], [2.46, 11.42, 13.56], [13.78, 11.57, 11.73], [14.86, 2.29, 7.99], [2.55, 12.77, 2.56], [4.0, 4.97, 0.66], [11.68, 13.17, 0.67], [12.21, 1.02, 1.67], [5.11, 5.57, 8.57], [10.89, 6.67, 7.72], [11.27, 8.61, 13.37], [5.52, 14.74, 12.95], [14.64, 4.16, 11.0], [8.31, 13.13, 5.07], [3.81, 6.21, 11.43], [8.49, 1.39, 3.29], [3.32, 8.85, 10.4], [6.33, 1.66, 5.18], [10.24, 10.44, 10.29], [1.43, 11.54, 8.28], [8.51, 3.96, 2.42], [8.96, 11.12, 14.25], [3.0, 2.42, 2.84], [14.26, 12.47, 1.42], [9.83, 8.42, 4.15], [0.86, 14.02, 4.37], [14.3, 2.36, 5.15], [0.41, 10.9, 5.75], [3.1, 12.49, 11.1], [8.96, 10.37, 7.81], [6.01, 8.73, 9.43], [0.6, 9.27, 2.55]]}}, "density": {"method": "The volume that VASP's r²SCAN+rVV10 gave after the learned potential's quench.", "known_error": "It was about 4% under the measured density in 32 chalcogenide glasses and films.", "g_per_cm3": 5.56}, "thermal_conductivity": {"method": "Calculated by the harmonic theory of Allen and Feldman, in r²SCAN+rVV10 without spin, by our plane-wave PAW DFT code. That relaxed the cell's atoms again at its volume, to 0.003 eV/Å, and found its force constants by perturbation theory, at 300 eV and Γ. They were interpolated to 4×4×4 wavevectors. The long-ranged forces of the Born charges are left out in this cell, where the filled and empty levels at that k-point, which may be a defect's, lie within 0.5 eV, and the levels there are smeared by 0.05 eV. A mode's diffusivity sums its couplings to the others by the heat flux, and we gave that sum's delta function a Gaussian's standard deviation of 0.28 meV, which is four spacings of the lower half of the modes. The modes have Bose–Einstein statistics, and the structure is frozen at every temperature. Anharmonicity, the long free paths of sound waves, any electrons' heat and a film's interfaces are left out.", "known_error": "It usually reads low, and it failed its check on changes. For about 35 chalcogenide glasses and films at room temperature, it gave a median of about 0.75 of the measured value, and 0.6 to 1.15 for eight in ten. Most bulk selenides read about 0.7, as did Ge₂Sb₂Te₅, the best-measured film, while one laboratory's films and two Te-rich glasses mostly read high. It followed the changes among bulk Ge–Ga–Se glasses, but among like tellurides it did worse than assuming none. Other temperatures are unchecked, and many such glasses soften or crystallise below 600 K.", "at_300_k_w_per_m_k": 0.14, "along_x_y_and_z_at_300_k_w_per_m_k": [0.151, 0.138, 0.132], "by_temperature_w_per_m_k": {"100 K": 0.132, "150 K": 0.137, "200 K": 0.139, "250 K": 0.14, "300 K": 0.14, "400 K": 0.141, "500 K": 0.141, "600 K": 0.141}}, "notes_on_the_results": {"caution": ["Some or all of this glass's cells have partly unmixed, into domains about as wide as a cell. So the values can depend on the cell's size, and needn't be a uniform glass's. "]}, "run_times": ["r²SCAN+rVV10 relaxation, perturbation theory and Allen–Feldman sums in our DFT code (100 atoms): 3,061 s on 16 vCPUs (AMD EPYC)."]}